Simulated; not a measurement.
{"formula": "GdOs2Al2B", "space_group": "P4/mmm", "property": "Mössbauer parameters", "of": {"nucleus": "155Gd"}, "method": {"name": "r²SCAN", "program": "dft", "known_error": "In our tests its isomer shifts missed 17 measured ones by 0.02 mm/s on average, of a range of 0.7."}, "notes": ["The parameters are for atoms at rest. Velocities are for the γ ray of 86.5 keV. The coupling is eQVzz, for the ground level's tabulated quadrupole moment Q of +1270 mb (Stone, IAEA, INDC(NDS)-0833, 2021).", "The isomer shift is against a source in SmPd₃, from the density at the nucleus by a straight line that is fitted to the measured shifts of 17 sites. Thirteen of those sites are in closely related silicides, and none is in an oxide. In our tests on three metals, Vzz was 0.4 to 1.6 times the measured one.", "Spin–orbit coupling is left out, which can move the gradients at and beside Gd and Os. In our tests it moved some heavy elements' by next to nothing, and Bi's in Bi₂Se₃ by over half.", "The gradients are those of the magnetic state, whose order, uneven filling of the orbitals or slight distortion can give a site a gradient or an asymmetry that the structure's symmetry forbids.", "The remaining notes are on the crystal's structure and ground state.", "r²SCAN can choose the wrong magnetic order in a metal."], "structure": {"cell": {"a": 4.2, "c": 5.475}, "sites": [["Gd", "1a", 0, 0, 0], ["Os", "2e", 0, 0.5, 0.5], ["Al", "2h", 0.5, 0.5, 0.2379], ["B", "1b", 0, 0, 0.5]], "relaxed_in": "r²SCAN", "starting_structure": "a calculated one, made by putting other elements into a structure from the Materials Project or the Crystallography Open Database and relaxing it with the learned potential PET-OMat"}, "values": {"sites": {"Gd": {"isomer_shift_mm_per_s": 0.58, "quadrupole_coupling_mm_per_s": -5.46, "Vzz_1e21_V_per_m2": -12.4, "asymmetry": 0, "Vzz_axis": "along c (towards a neighbouring B)"}}}, "ground_state": {"method": "r²SCAN", "program": "dft", "energy_above_hull_meV_per_atom": 15, "magnetic_order": "ferromagnetic"}, "notes_on_the_results": {"notes": ["No hyperfine field is given, since in our tests at Eu and Gd its contact part was 3 to 8 times the whole measured field."]}, "run_times": {"this_property": ["r²SCAN single point with electric field gradients, 2 runs (6 atoms, spin-polarised): 19 s (1,936 k-points) and 36 s (3,920 k-points) on 16 vCPUs (AMD EPYC)."]}}